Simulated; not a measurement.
{"material": "rutile TiO₂ with 1 In for Ti and 1 F for O in 16 formula units, in the lowest arrangement found, stress-free", "wanted": "its permittivity, soft modes and gap, as a capacitor's dielectric", "series": ["rutile TiO₂ with 1 M for Ti and 1 F for O in 16 formula units, in the lowest arrangement found, stress-free: M changes", "rutile TiO₂ with n times 1 In for Ti and 1 F for O, in the lowest arrangement found, stress-free: the share changes", "rutile TiO₂ with 1 In for Ti in 16 formula units, made neutral, in the lowest arrangement found, stress-free: what makes it neutral changes"], "method": "Plane-wave PAW DFT in VASP 6.6.1 (a patched build, r10), at 0 K and without spin, in a neutral periodic cell, Ti₁₅InO₃₁F. It has a cutoff of 600 eV, mostly the GW potentials, a correction for Pulay stress, and 8 k-points, moved a quarter of a step off Γ. The learned potential PET-MAD relaxed all 8 distinct arrangements of the added and missing atoms. It then searched for distortions from 178 shaken starts, and PBEsol relaxed its lowest 6 minima and went on from the lowest. The arrangements had two searches, of which the second and longer favoured symmetric ones, and replaced the first only if PBEsol put it 3 meV per formula unit lower. Each functional relaxed the atoms and the lattice itself, and went on downhill wherever a vibration at Γ was unstable, alone or with a strain, whose stiffness was taken from the learned potential. So only distortions with this cell's period were tried. Force constants are by central differences: along all 141 directions in PBEsol, and along the soft and polar ones (23 in r²SCAN+rVV10 and 26 in the LDA) in the others, with PBEsol's between the rest. Optical permittivities and Born charges are by perturbation theory, which VASP doesn't have for meta-GGAs. So each permittivity that is labelled r²SCAN+rVV10 has that functional's structure and forces, but PBEsol's optical part and Born charges on that structure. For fields of 1 MV/cm, the atoms are relaxed at fixed strain under the field's forces on their zero-field Born charges, with the symmetry that the field leaves. Gaps are on a finer mesh through Γ. A hybrid's is for the r²SCAN+rVV10 structure, as PBEsol's gap there plus the hybrid's change from it on a coarse mesh. The dielectric-dependent hybrid is PBE0 with its share of exact exchange set to 1 over PBEsol's mean optical permittivity there.", "definitions": "Permittivities are relative and at fixed strain, for one domain with classical ions at 0 K, and have no part from moving walls, hopping defects or carriers. a, b and c are the conventional axes of the ideal rutile structure, as this cell deforms them. Where it shears them, values along a, b and c are along the three perpendicular directions that lie nearest to them. A mean is a third of the trace. A numerical range is for every force constant being 0.1 eV/Å² stiffer or softer, and a permittivity is given as over a value where a direction that carries a dipole is too flat to resolve. The permittivity between two fields is the change in electric displacement over the change in field, each applied to the relaxed cell. An axis's soft mode is the lowest transverse vibration that gives at least a tenth of the ions' permittivity along it, or else the one that gives most. Where several give about a tenth, a slight change in the forces can change which that is. A negative frequency is an imaginary one. A polar distortion is one that allows a polarisation which the ions on their ideal sites wouldn't, and may be only a dopant's off-centring. Shifts are from the nearest ideal sites, less the anions' mean shift. Their polarisation has no part from the electrons, and includes that of the atoms that move around a dopant or vacancy, which isn't ferroelectricity. Space groups hold within 0.012 Å, and coordinations are Hoppe's effective ones. A cell's framework is the bonds of the cations on Ti's sites, up to 1.3 times each one's mean length. The cell counts as its phase while it keeps most of the ideal framework's bonds, gains few others, and keeps roughly its shape, so it may be tilted, distorted, or rebuilt around a dopant.", "known_errors": ["Against measurements, where the first method is judged by marks that were set beforehand. In these checks alone, a cell with any polar distortion counts as having a 1/ε of 0, since none of the measured crystals is ferroelectric.", "1/ε of rutile, anatase, SnO₂ and GeO₂ at room temperature, in r²SCAN+rVV10, PBEsol and the LDA: 7 values are off by a mean 27%, 31% and 21%, or with signs −23%, −31% and −19% (mark 20%). That misses.", "1/ε of rutile, titanates and BaZrO₃ under 50 K, in r²SCAN+rVV10, PBEsol and the LDA: 6 values are off by a mean 32%, 49% and 31%, or with signs −27%, −49% and −2.7% (mark 20%). That misses.", "1/ε between undoped oxides or their axes, in r²SCAN+rVV10, PBEsol and the LDA: 20 changes are off by 23%, 24% and 26% of their mean size (mark 50%); the sign is right in 20, 20 and 20 of 20 (mark 80%). That passes. Scored again afterwards, with each polar cell's own permittivity: 20 changes are off by 24%, 26% and 26% of their mean size; the sign is right in 20, 19 and 20 of 20.", "1/ε with doping or alloying, in rutile, perovskites and MgO, where Al in rutile has only a sign, in r²SCAN+rVV10, PBEsol and the LDA: 7 changes are off by 132%, 122% and 136% of their mean size (mark 50%); the sign is right in 8, 5 and 7 of 10 (mark 80%). That misses. Scored again afterwards, with each polar cell's own permittivity: 7 changes are off by 62%, 72% and 63% of their mean size; the sign is right in 8, 6 and 7 of 10.", "SrTiO₃'s permittivity between ±1 MV/cm at room temperature, from a fit that is probably extrapolated, and which of two directions in rutile a field lowers more, in r²SCAN+rVV10, PBEsol and the LDA: 1 value is off by 39%, 54% and 17%, or with signs 39%, 54% and 17% (mark 30%); the sign is right in 1, 1 and 1 of 1 (mark 100%). That misses.", "Undoped oxides' soft modes at room temperature, in r²SCAN+rVV10, PBEsol and the LDA: 11 values are off by a mean 17%, 27% and 15%, or with signs −14%, −27% and −9% (mark 15%). That misses.", "Undoped oxides' lattice constants at room temperature, in r²SCAN+rVV10, PBEsol and the LDA: 12 values are off by a mean 0.2%, 0.3% and 1.2%, or with signs −0.2%, −0.3% and −1.2% (mark 0.5%). That passes.", "Undoped oxides' optical permittivity, which for the first method is PBEsol's on its structure, in r²SCAN+rVV10, PBEsol and the LDA: 7 values are off by a mean 15%, 16% and 15%, or with signs 15%, 16% and 15% (mark 10%). That misses.", "Undoped oxides' gaps, mostly optical ones, in HSE06, the dielectric-dependent hybrid, r²SCAN+rVV10, PBEsol and the LDA: 18 values are off by a mean 8%, 6%, 29%, 42% and 40%, or with signs −2.6%, 3.0%, −29%, −42% and −40% (mark 10%); 11 changes are off by 38%, 20%, 38%, 48% and 43% of their mean size (mark 50%); the sign is right in 10, 11, 10, 9 and 10 of 11 (mark 80%). That passes.", "Undoped rutile TiO₂ is much too soft here. Its permittivity in r²SCAN+rVV10 is about 270 along a and 440 along c, against a measured 90 and 167 at room temperature, and 115 and 251 at 4 K (Samara and Peercy). So it probably turns polar too readily with strain or dopants. In PBEsol even the stress-free crystal distorts, by its vibration at (½, ½, ¼), which the real one doesn't.", "A ferroelectric cell's permittivity is that of one frozen domain. So a dopant or strain that makes it more polar can lower it here, and yet raise it at room temperature, by bringing the Curie point nearer. No such permittivity has a check against measurements.", "A finer k-mesh moved a soft mode's force constant by up to 0.1 eV/Å² in rutile, anatase and SrTiO₃, which is about 3% of a permittivity of 100, and 30% of one of 1,000. Equivalent axes can differ by as much. Four cases were repeated whole on finer meshes, which moved their gaps by under 1%.", "In the first 63 repeats in Quantum ESPRESSO, with other potentials, PBEsol's 1/ε differed by a median 3%. Soft crystals differed more: KTaO₃'s permittivity was about 330 here and 2,500 there, and BaO's 109 and 75.", "A doped cell is one arrangement, and not an average over them. So the arrangement, and the cell's shape, can decide the sign of a change, and of a trend with the share.", "The learned potential slightly favours polar forms. Of the first 135 cells that were searched again from another seed, two ended lower, by 1 and 4 meV per formula unit. "], "doubts": ["Some of these results are doubtful; see the notes after them."], "static_permittivity_along_a_b_c": {"r²SCAN+rVV10": [246, 246, 650], "PBEsol": [302, 302, 1100], "LDA": [296, 296, 469]}, "mean_static_permittivity": {"r²SCAN+rVV10": 381, "PBEsol": 570, "LDA": 354}, "principal_static_permittivities": {"r²SCAN+rVV10": [199, 286, 660], "PBEsol": [123, 436, 1150], "LDA": [200, 389, 472]}, "optical_permittivity_along_a_b_c": {"PBEsol on the r²SCAN+rVV10 structure": [6.89, 6.89, 8.21], "PBEsol": [6.8, 6.8, 8.14], "LDA": [6.97, 6.97, 8.26]}, "along c (the most polarisable axis in PBEsol)": {"static_permittivity's_numerical_range": {"r²SCAN+rVV10": [530, 890], "PBEsol": [800, 1870], "LDA": [409, 560]}, "permittivity_between_fields_of_±1_MV_per_cm": {"r²SCAN+rVV10": 291, "PBEsol": 368, "LDA": 260}, "polarisation_gained_in_each_field_uC_per_cm2": {"r²SCAN+rVV10": [25.01, 26.32], "PBEsol": [26.64, 38.4], "LDA": [21.17, 24.67]}, "energy_stored_in_each_field_J_per_cm3": {"r²SCAN+rVV10": [9.22, 9.08], "PBEsol": [8.27, 9.58], "LDA": [8.62, 9.48]}}, "soft_mode_along_a_b_c_per_cm": {"r²SCAN+rVV10": [63, 63, 44], "PBEsol": [39, 39, 40], "LDA": [45, 45, 57]}, "its_share_of_the_ions'_permittivity": {"r²SCAN+rVV10": [0.15, 0.15, 0.6], "PBEsol": [0.14, 0.14, 0.84], "LDA": [0.48, 0.48, 0.55]}, "the_cell's_lowest_and_highest_optical_vibration_per_cm": {"PBEsol": [39, 806]}, "gap_eV": {"r²SCAN+rVV10": 2.31, "PBEsol": 1.96, "LDA": 1.92, "HSE06": 3.5, "dielectric-dependent hybrid": 3.18}, "dielectric-dependent_hybrid's_share_of_exact_exchange": 0.136, "space_group": {"r²SCAN+rVV10": "Cm, whose arrangement is itself polar", "PBEsol": "Cm, whose arrangement is itself polar", "LDA": "Cm, whose arrangement is itself polar"}, "a_b_c_A": {"r²SCAN+rVV10": [4.608, 4.608, 2.972], "PBEsol": [4.619, 4.619, 2.962], "LDA": [4.574, 4.574, 2.941]}, "angles_deg": {"r²SCAN+rVV10": [90.0, 90.0, 89.6], "PBEsol": [90.1, 90.1, 89.5], "LDA": [90.0, 90.0, 89.7]}, "volume_per_formula_unit_A3": {"r²SCAN+rVV10": 31.56, "PBEsol": 31.6, "LDA": 30.77}, "mean_polar_shift_of_Ti_along_a_b_c_A": {"r²SCAN+rVV10": [-0.024, -0.024, 0.014], "PBEsol": [-0.033, -0.033, 0.031], "LDA": [-0.012, -0.012, 0.019]}, "polarisation_of_the_ions'_shifts_by_formal_charges_uC_per_cm2": {"r²SCAN+rVV10": 6.3, "PBEsol": 10.2, "LDA": 4.6}, "what_explains_them_in_r²SCAN+rVV10": {"by_element": {"Ti": {"mean_bond_A": 1.952, "shortest_bond_A": 1.796, "coordination": 5.9, "largest_shift_A": 0.21, "mean_PBEsol_born_charge_along_a_b_c_e": [6.05, 6.05, 7.41]}, "In": {"mean_bond_A": 2.099, "shortest_bond_A": 2.071, "coordination": 6.0, "largest_shift_A": 0.1, "mean_PBEsol_born_charge_along_a_b_c_e": [3.81, 3.81, 4.0]}, "O": {"largest_shift_A": 0.22, "mean_PBEsol_born_charge_along_a_b_c_e": [-2.99, -2.99, -3.66]}, "F": {"largest_shift_A": 0.13, "mean_PBEsol_born_charge_along_a_b_c_e": [-1.74, -1.74, -1.71]}}, "framework's_bonds": {"ideal": 96, "lost": 0, "new": 0}, "valence_edge": {"over_the_mean_potential_at_the_oxygen_cores_eV": 122.74, "elements'_shares": {"O": 0.97}}, "conduction_edge": {"over_the_mean_potential_at_the_oxygen_cores_eV": 125.05, "elements'_shares": {"Ti": 0.96}}}, "changes": {"from": "rutile TiO₂, stress-free", "1000 over the mean static permittivity": {"r²SCAN+rVV10": -0.5, "PBEsol": -0.3, "LDA": -1.3, "methods_agree_on_the_sign": "too close to tell"}, "the permittivity between fields of ±1 MV/cm along the most polarisable axis": {"r²SCAN+rVV10": -13.0, "PBEsol": -47.0, "LDA": -12.0, "methods_agree_on_the_sign": "yes"}, "the gap, in eV": {"r²SCAN+rVV10": 0.1, "PBEsol": 0.09, "LDA": 0.08, "HSE06": 0.1, "dielectric-dependent hybrid": 0.18, "methods_agree_on_the_sign": "yes"}}, "r²SCAN+rVV10_structure": {"cell_A": [[4.623, 4.623, 5.943], [4.625, 4.625, -5.946], [-4.592, 4.594, -5.945]], "fractional_positions": {"Ti": "0.1234 0.3752 0.0000; 0.0080 0.0072 0.0000; 0.1232 0.8736 0.4983; 0.9944 0.4978 0.4961; 0.3737 0.6202 0.5020; 0.2452 0.2470 0.4973; 0.6248 0.3720 0.5017; 0.4983 0.9940 0.5039; 0.8717 0.1221 0.4980; 0.2371 0.7390 0.0000; 0.6487 0.8748 0.0000; 0.4963 0.5041 0.0000; 0.8682 0.6150 0.0000; 0.7479 0.2475 0.0000; 0.7479 0.7442 0.5027", "In": "0.3815 0.1347 0.0000", "O": "0.0944 0.1008 0.4951; 0.2149 0.2842 0.6806; 0.4714 0.0275 0.6976; 0.0250 0.4750 0.2998; 0.0949 0.5991 0.0000; 0.2786 0.2210 0.3052; 0.1403 0.1595 0.0000; 0.3392 0.3725 0.0000; 0.6159 0.0902 0.0000; 0.0323 0.9749 0.8059; 0.2774 0.7288 0.8043; 0.1514 0.6546 0.4976; 0.3496 0.8459 0.5037; 0.5252 0.4702 0.8062; 0.2265 0.7807 0.1941; 0.4015 0.4045 0.4974; 0.5993 0.5959 0.5049; 0.7785 0.2237 0.8037; 0.4731 0.5331 0.1957; 0.6539 0.1522 0.5024; 0.8458 0.3496 0.4963; 0.7190 0.2764 0.1938; 0.9748 0.0274 0.1963; 0.7252 0.7748 0.7002; 0.9734 0.5262 0.6948; 0.5343 0.9648 0.3194; 0.7737 0.7251 0.3024; 0.6543 0.6538 0.0000; 0.8527 0.8460 0.0000; 0.9015 0.4023 0.0000; 0.9041 0.9019 0.5026", "F": "0.4076 0.8890 0.0000"}}, "notes_on_the_results": {"doubts": ["In r²SCAN+rVV10 and PBEsol a vibration that carries a dipole is so soft that the static permittivity along c (the most polarisable axis in PBEsol) is uncertain by more than 20%.", "The functionals differ more than twofold on the polarisation of its ions' shifts, so their static permittivities are for different states.", "In PBEsol a field of 1 MV/cm seems to switch the cell to another polarisation or form, which may even lie slightly lower, so the permittivity between the fields includes that jump, and may not be reversible.", "In r²SCAN+rVV10, PBEsol and the LDA the cell is polar, so its permittivity may be a frozen ferroelectric's, and far from that at room temperature."]}, "run_times": ["a search with the learned potential PET-MAD, 3 runs (48 atoms): 215 to 301 s each on 16 vCPUs (AMD EPYC, Intel Xeon).", "a search with the learned potential PET-MAD, 3 runs (48 atoms): 259 to 385 s each on 32 vCPUs (AMD EPYC, Intel Xeon).", "PBEsol relaxation in VASP, 20 runs (48 atoms): 153 to 1,346 s each on 32 vCPUs (AMD EPYC, Intel Xeon).", "PBEsol forces on displaced atoms in VASP, 18 runs (48 atoms): 1,612 to 4,320 s each on 32 vCPUs (AMD EPYC, Intel Xeon).", "r²SCAN+rVV10 relaxation in VASP, 5 runs (48 atoms): 372 to 2,285 s each on 32 vCPUs (AMD EPYC).", "PBEsol permittivity and Born charges by perturbation theory in VASP, 3 runs (48 atoms): 2,230 to 5,896 s each on 32 vCPUs (AMD EPYC).", "r²SCAN+rVV10 forces on displaced atoms in VASP, 11 runs (48 atoms): 1,523 to 2,780 s each on 32 vCPUs (AMD EPYC, Intel Xeon).", "r²SCAN+rVV10 relaxation under constant forces in VASP, 6 runs (48 atoms): 1,739 to 3,592 s each on 32 vCPUs (AMD EPYC, Intel Xeon).", "r²SCAN+rVV10 levels on a fine mesh in VASP (48 atoms): 1,324 s on 32 vCPUs (AMD EPYC).", "PBEsol relaxation under constant forces in VASP, 4 runs (48 atoms): 909 to 1,232 s each on 32 vCPUs (AMD EPYC, Intel Xeon).", "PBEsol levels on a fine mesh in VASP, 4 runs (48 atoms): 875 to 999 s each on 32 vCPUs (AMD EPYC, Intel Xeon).", "LDA relaxation in VASP, 3 runs (48 atoms): 252 to 1,272 s each on 32 vCPUs (AMD EPYC).", "LDA forces on displaced atoms in VASP, 6 runs (48 atoms): 240 to 2,303 s each on 32 vCPUs (AMD EPYC).", "LDA permittivity and Born charges by perturbation theory in VASP (48 atoms): 14,010 s on 32 vCPUs (Intel Xeon).", "LDA relaxation under constant forces in VASP, 3 runs (48 atoms): 917 to 1,283 s each on 32 vCPUs (AMD EPYC, Intel Xeon).", "LDA levels on a fine mesh in VASP (48 atoms): 601 s on 32 vCPUs (Intel Xeon).", "HSE06 single point in VASP, 3 runs (48 atoms): 1,298 to 2,144 s each on 32 vCPUs (AMD EPYC, Intel Xeon).", "dielectric-dependent hybrid single point in VASP (48 atoms): 1,659 s on 32 vCPUs (Intel Xeon)."]}